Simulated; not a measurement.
{"formula": "Ca2NbO3N", "space_group": "Cmc2_1", "property": "lattice thermal conductivity", "of": {"temperature_K": 600}, "method": {"name": "the phonons' Boltzmann equation with three-phonon, four-phonon and isotope scattering, and wave-like tunnelling between branches, on forces from r²SCAN", "program": "The DFT code, phono3py 4.13 and FourPhonon 1.3, with our own scripts for the force constants", "known_error": "In our test of r²SCAN near 300 K on 7 crystals with such strongly damped phonons, it was typically a factor of 1.4 from the measured value, and mostly too low."}, "notes": ["The crystal is taken as perfectly ordered, and any mixing of its elements on one kind of site, as in a solid solution, would usually lower the conductivity, and greatly if their masses differ widely.", "The conductivity is a mean over directions, for the perfect lattice as it is at 0 K, whether or not that survives to this temperature.", "The force constants were fitted to the forces in 100 randomly displaced supercells, with Born charges found by perturbation theory with r²SCAN.", "The strongest bonds set the cubic forces' share, which says little of a loosely held atom.", "The carriers' medians are weighted by the heat that each mode carries, and that of the free path needn't be the product of the other two. These medians follow whichever modes still carry the heat, so more scattering can raise them.", "Branches are counted from the lowest at each wavevector.", "The phonons' mesh has 630 wavevectors, and a listed mode's share of the heat is that of all its equivalent wavevectors together. The modes nearest Γ also stand for the longer waves that the mesh misses, so their shares, and those of the lowest frequencies, depend on the mesh.", "Tunnelling between branches is in the conductivity, and is left out of the shares of the heat and of the medians.", "An element's sites are numbered in the order in which the structure lists them.", "Wavevectors q are in the reciprocal axes of the conventional cell.", "The remaining notes are on the crystal's structure and ground state.", "In a wide-gap oxide of Ti, V, Nb, Ta, Mo or W, the gap in r²SCAN is typically 0 to 15% below the measured edge of absorption, by our tests."], "caution": "Some of these results are doubtful; see the notes after them.", "structure": {"cell": {"a": 11.104, "b": 6.1, "c": 5.836}, "sites": [["Ca", "8b", 0.148, 0.155, 0], ["Nb", "4a", 0, 0.3088, 0.4592], ["O", "4a", 0, 0.08, 0.7026], ["O", "8b", 0.1695, 0.2167, 0.398], ["N", "4a", 0, 0.4299, 0.1207]], "relaxed_in": "r²SCAN", "starting_structure": "a guess, made by putting other elements into another crystal's structure, and relaxing or resizing it with learned potentials"}, "values": {"conductivity_W_per_m_K": 4.1, "conductivity_by_axis_W_per_m_K": {"a": 3.6, "b": 3.9, "c": 4.7}, "isotopically_pure_conductivity_W_per_m_K": 4.1, "conductivity_in_100_nm_grains_W_per_m_K": 3.2, "conductivity_by_axis_within_one_100_nm_grain_W_per_m_K": {"a": 2.7, "b": 3.1, "c": 3.9}, "frequency_below_which_heat_is_carried_in_100_nm_grains_cm-1": {"50%": 88, "90%": 449}, "percent_of_heat_by_the_lowest_three_branches_in_100_nm_grains": 66, "lattice_thermal_diffusivity_mm2_per_s": 1.5, "isochoric_heat_capacity_MJ_per_m3_K": 2.73, "heat_carriers": {"median_free_path_nm": 18, "median_speed_km_per_s": 3.5, "median_lifetime_ps": 4.9, "percent_of_heat_capacity_that_carries_half_the_heat": 0.79}, "frequency_below_which_heat_is_carried_cm-1": {"50%": 71, "90%": 316}, "percent_of_heat_by_frequency_cm-1": {"0 to 100": 67, "100 to 200": 18, "200 to 300": 5, "300 to 400": 2, "400 to 500": 1, "500 to 600": 2, "600 to 700": 2, "over 700": 3}, "percent_of_heat_by_branch": {"1": 23, "2": 27, "3": 24, "4": 3, "5": 2, "6": 1, "7 to 42": 20}, "modes_that_carry_the_most_heat": [{"branch": 2, "at": "q = (1/5, 0, 0)", "equivalent_wavevectors": 2, "frequency_cm-1": 23, "speed_km_per_s": 3.8, "lifetime_ps": 58, "percent_of_heat": 2.6}, {"branch": 3, "at": "q = (1/5, 0, 0)", "equivalent_wavevectors": 2, "frequency_cm-1": 42, "speed_km_per_s": 6.9, "lifetime_ps": 16, "percent_of_heat": 2.4}, {"branch": 3, "at": "q = (1/5, 1/7, 1/9)", "equivalent_wavevectors": 8, "frequency_cm-1": 80, "speed_km_per_s": 6.2, "lifetime_ps": 5.3, "percent_of_heat": 2.3}, {"branch": 3, "at": "q = (0, 1/7, 0)", "equivalent_wavevectors": 2, "frequency_cm-1": 50, "speed_km_per_s": 6.4, "lifetime_ps": 13, "percent_of_heat": 2.3}, {"branch": 3, "at": "q = (1/5, 0, 1/9)", "equivalent_wavevectors": 4, "frequency_cm-1": 62, "speed_km_per_s": 6.8, "lifetime_ps": 8.7, "percent_of_heat": 2.3}, {"branch": 3, "at": "q = (0, 0, 1/9)", "equivalent_wavevectors": 2, "frequency_cm-1": 46, "speed_km_per_s": 7.1, "lifetime_ps": 13, "percent_of_heat": 2.1}, {"branch": 3, "at": "q = (0, 1/7, 1/9)", "equivalent_wavevectors": 4, "frequency_cm-1": 67, "speed_km_per_s": 6.4, "lifetime_ps": 7.8, "percent_of_heat": 2.1}, {"branch": 1, "at": "q = (1/5, 1/7, 1/9)", "equivalent_wavevectors": 8, "frequency_cm-1": 38, "speed_km_per_s": 3.6, "lifetime_ps": 13, "percent_of_heat": 2.0}], "heat_capacity_weighted_anharmonic_linewidth_percent_of_frequency": 4.0, "cubic_forces_at_classical_thermal_displacements_percent_of_harmonic": 20, "four_phonon_percent_of_heat_carrying_phonons_scattering": 7, "tunnelling_percent_of_conductivity": 16}, "ground_state": {"method": "r²SCAN", "program": "dft", "energy_above_hull_meV_per_atom": 2, "magnetic_order": "none"}, "notes_on_the_results": {"notes": ["The conductivity would be 7% higher without four-phonon scattering, and unchanged in the relaxation-time approximation.", "Our own correction for the longest sound waves, which phono3py's mesh samples poorly, gives 12% of the conductivity.", "The grains' walls are taken to scatter every phonon. The conductivity in grains includes 0.64 W/(m K) of tunnelling, which was calculated again with the walls' scattering added to the modes' widths. The values by axis within one grain include tunnelling.", "Tunnelling isn't calculated again for the mean values without four-phonon scattering and with one isotope of each element, but is held at 0.64 W/(m K).", "By the fitted force constants, the lowest optical mode at Γ is 116 cm⁻¹, moving the atoms mostly along b, with 46% of its kinetic energy on Ca, 33% on Nb and 11% on O; and the lowest mode of the waves that double the cell, at q = (1/2, 1/2, 0), is 69 cm⁻¹, with 37% of its kinetic energy on Nb, 31% on Ca, 19% on O (19% on O2) and 13% on N. A mode can be low because its atoms are heavy, so these shares needn't show which atom is held most loosely.", "At 600 K its phonons are strongly damped. Heat then also shifts their frequencies, which is left out, and can change the value by a third or more.", "A separate calculation of its harmonic spectrum, by frozen waves, found no imaginary mode at its own wavevectors."]}, "run_times": {"this_property": ["Drawing of randomly displaced supercells: 3 s on 4 vCPUs (AMD EPYC).", "r²SCAN single point, 54 runs: from 6 s to 22 s (both of those: 70 atoms, 4 k-points) on 16 vCPUs, summing to 8.7 min.", "r²SCAN single point, 50 runs: from 11 s (42 atoms, 4 k-points) to 21 s (42 atoms, 2×2×2 k-mesh) on 4 vCPUs (AMD EPYC), summing to 13 min.", "r²SCAN DFPT permittivity and Born charges with their ground state (14 atoms, 48 k-points, further k-points of its own for the field's response): 10 s on 16 vCPUs (AMD EPYC).", "phono3py and FourPhonon, phonon Boltzmann transport with three-phonon scattering and randomly sampled four-phonon processes, after a fit of force constants to given forces (14 atoms, 630 three-phonon q-points): 5.1 min on 16 vCPUs (AMD EPYC).", "Together these used 4.6 vCPU-hours."]}}